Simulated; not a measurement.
{"series": "a proton's hop in amorphous InGaZn₄O₇, towards the channel's middle, in a stack of amorphous HfO₂ on amorphous InGaZn₄O₇, by its depth at interface 1, amorphous InGaZn₄O₇ under amorphous HfO₂", "what_changes": "its depth, and with it the local bonds and strain, which differ from site to site", "about": "These values are gathered from the members' own records, and the series may have further members that aren't given here. A pair of members is compared in the methods that have both. The methods disagree on it if two put it in opposite orders, each by more than any stated margin, and it's otherwise too close to tell if one is within that margin. Signs are counted likewise. A percentage is null where the mean size is within the margin. Agreement between methods doesn't show that they're right.", "quantities": [{"quantity": "the barrier from the start, in eV", "methods_and_checks": ["Plane-wave PAW DFT, with waves that fade out about a cutoff of 510 eV and end at 561, the one k-point (¼, ¼, ¼) and 0.01 eV of Gaussian smearing. A learned potential proposed each route, and r²SCAN and HSE06 each relaxed its ends and its elastic band, unless a member's note says otherwise. The other hybrids are single points on HSE06's path, and the other functionals on r²SCAN's. Each member has its own lowest route, so the partner atoms can differ, as well as what the series changes. A route has a start and an end. Each is this route's own local minimum, with the reactants or the products side by side, and their lowest form can lie well under it. Against 10 measured activation energies of H₂'s reaction with dangling bonds and of the H's loss, with zero-point terms, HSE06 was 0.35 eV off on average (16% of their size). That missed our marks, but beat predicting no change between like cases. The others' mean misses were: HISS 0.36 eV (17%), r²SCAN 0.39 eV (18%). At the Si and Ge of a channel, its barriers counted from H₂ in the gas were on average 0.33 eV too low (21%), and its energies to free an H atom 0.48 eV too high (18%). Some of the measured barriers count from H₂ dissolved in the oxide, which could move that first error by 0.1 eV (6%) either way. Those are all in Si, SiGe, SiC or SiO₂, and no other material's, passivant's or step's energy was checked."], "members": [{"member": "at a depth of 0.6 Å (O142, which was bonded to one Ga, one Hf and one Zn)", "HSE06": 0.09, "HISS": 0.11, "r²SCAN": 0.09}, {"member": "at a depth of 1.8 Å (O92, which was bonded to two Zn, one Ga and one In)", "HSE06": 0.32, "HISS": 0.4, "r²SCAN": 0.31}, {"member": "at a depth of 2.7 Å (O84, which was bonded to three Zn and one Ga)", "HSE06": 0.4, "HISS": 0.44, "r²SCAN": 0.37}, {"member": "at a depth of 4.0 Å (O95, which was bonded to three Zn and one In)", "note": "In HSE06 an atom over 5 Å away moves by over 0.4 Å between the ends, so the energies may include a change in the stack itself. The two paths differ in whether Zn24–O78, Zn64–O97, Zn25–O87, Zn24–O68 and Zn59–O122 change, so some of the functionals' spread may come from that.", "HSE06": 0.86, "HISS": 0.99, "r²SCAN": 0.83}, {"member": "at a depth of 6.7 Å (O86, which was bonded to two Ga and one Zn)", "note": "In HSE06 and r²SCAN the start lies under 0.03 eV below the top, and so is hardly a minimum. The two paths differ in whether Zn49–O86 changes, so some of the functionals' spread may come from that.", "HSE06": 0.02, "HISS": 0.05, "r²SCAN": 0.01}], "agreement": {"margin": 0.05, "all methods": {"on_each_member's_sign": {"agree": 4, "disagree": 0, "too_close_to_tell": 1}, "on_each_pair's_order": {"agree": 9, "disagree": 0, "too_close_to_tell": 1}}, "HISS against HSE06": {"on_each_member's_sign": {"agree": 4, "disagree": 0, "too_close_to_tell": 1}, "on_each_pair's_order": {"agree": 9, "disagree": 0, "too_close_to_tell": 1}, "mean_difference": 0.06, "mean_absolute_difference_as_percent_of_the_mean_size": 17.8, "mean_absolute_difference_in_changes_between_members_as_percent_of_their_mean_size": 13.6}, "r²SCAN against HSE06": {"on_each_member's_sign": {"agree": 4, "disagree": 0, "too_close_to_tell": 1}, "on_each_pair's_order": {"agree": 10, "disagree": 0}, "mean_difference": -0.016, "mean_absolute_difference_as_percent_of_the_mean_size": 4.7, "mean_absolute_difference_in_changes_between_members_as_percent_of_their_mean_size": 4.0}}}, {"quantity": "the reverse barrier, in eV", "methods_and_checks": ["Plane-wave PAW DFT, with waves that fade out about a cutoff of 510 eV and end at 561, the one k-point (¼, ¼, ¼) and 0.01 eV of Gaussian smearing. A learned potential proposed each route, and r²SCAN and HSE06 each relaxed its ends and its elastic band, unless a member's note says otherwise. The other hybrids are single points on HSE06's path, and the other functionals on r²SCAN's. Each member has its own lowest route, so the partner atoms can differ, as well as what the series changes. A route has a start and an end. Each is this route's own local minimum, with the reactants or the products side by side, and their lowest form can lie well under it. Against 10 measured activation energies of H₂'s reaction with dangling bonds and of the H's loss, with zero-point terms, HSE06 was 0.35 eV off on average (16% of their size). That missed our marks, but beat predicting no change between like cases. The others' mean misses were: HISS 0.36 eV (17%), r²SCAN 0.39 eV (18%). At the Si and Ge of a channel, its barriers counted from H₂ in the gas were on average 0.33 eV too low (21%), and its energies to free an H atom 0.48 eV too high (18%). Some of the measured barriers count from H₂ dissolved in the oxide, which could move that first error by 0.1 eV (6%) either way. Those are all in Si, SiGe, SiC or SiO₂, and no other material's, passivant's or step's energy was checked."], "members": [{"member": "at a depth of 0.6 Å (O142, which was bonded to one Ga, one Hf and one Zn)", "HSE06": 0.14, "HISS": 0.18, "r²SCAN": 0.14}, {"member": "at a depth of 1.8 Å (O92, which was bonded to two Zn, one Ga and one In)", "HSE06": 0.1, "HISS": 0.14, "r²SCAN": 0.09}, {"member": "at a depth of 2.7 Å (O84, which was bonded to three Zn and one Ga)", "HSE06": 0.31, "HISS": 0.39, "r²SCAN": 0.33}, {"member": "at a depth of 4.0 Å (O95, which was bonded to three Zn and one In)", "note": "In HSE06 an atom over 5 Å away moves by over 0.4 Å between the ends, so the energies may include a change in the stack itself. The two paths differ in whether Zn24–O78, Zn64–O97, Zn25–O87, Zn24–O68 and Zn59–O122 change, so some of the functionals' spread may come from that.", "HSE06": 1.21, "HISS": 1.3, "r²SCAN": 1.16}, {"member": "at a depth of 6.7 Å (O86, which was bonded to two Ga and one Zn)", "note": "In HSE06 and r²SCAN the start lies under 0.03 eV below the top, and so is hardly a minimum. The two paths differ in whether Zn49–O86 changes, so some of the functionals' spread may come from that.", "HSE06": 0.23, "HISS": 0.26, "r²SCAN": 0.22}], "agreement": {"margin": 0.05, "all methods": {"on_each_member's_sign": {"agree": 5, "disagree": 0}, "on_each_pair's_order": {"agree": 9, "disagree": 0, "too_close_to_tell": 1}}, "HISS against HSE06": {"on_each_member's_sign": {"agree": 5, "disagree": 0}, "on_each_pair's_order": {"agree": 9, "disagree": 0, "too_close_to_tell": 1}, "mean_difference": 0.056, "mean_absolute_difference_as_percent_of_the_mean_size": 14.1, "mean_absolute_difference_in_changes_between_members_as_percent_of_their_mean_size": 6.7}, "r²SCAN against HSE06": {"on_each_member's_sign": {"agree": 5, "disagree": 0}, "on_each_pair's_order": {"agree": 9, "disagree": 0, "too_close_to_tell": 1}, "mean_difference": -0.01, "mean_absolute_difference_as_percent_of_the_mean_size": 4.5, "mean_absolute_difference_in_changes_between_members_as_percent_of_their_mean_size": 6.3}}}, {"quantity": "the reaction energy, in eV", "methods_and_checks": ["Plane-wave PAW DFT, with waves that fade out about a cutoff of 510 eV and end at 561, the one k-point (¼, ¼, ¼) and 0.01 eV of Gaussian smearing. A learned potential proposed each route, and r²SCAN and HSE06 each relaxed its ends and its elastic band, unless a member's note says otherwise. The other hybrids are single points on HSE06's path, and the other functionals on r²SCAN's. Each member has its own lowest route, so the partner atoms can differ, as well as what the series changes. A route has a start and an end. Each is this route's own local minimum, with the reactants or the products side by side, and their lowest form can lie well under it. Against 10 measured activation energies of H₂'s reaction with dangling bonds and of the H's loss, with zero-point terms, HSE06 was 0.35 eV off on average (16% of their size). That missed our marks, but beat predicting no change between like cases. The others' mean misses were: HISS 0.36 eV (17%), r²SCAN 0.39 eV (18%). At the Si and Ge of a channel, its barriers counted from H₂ in the gas were on average 0.33 eV too low (21%), and its energies to free an H atom 0.48 eV too high (18%). Some of the measured barriers count from H₂ dissolved in the oxide, which could move that first error by 0.1 eV (6%) either way. Those are all in Si, SiGe, SiC or SiO₂, and no other material's, passivant's or step's energy was checked."], "members": [{"member": "at a depth of 0.6 Å (O142, which was bonded to one Ga, one Hf and one Zn)", "HSE06": -0.06, "HISS": -0.06, "r²SCAN": -0.05}, {"member": "at a depth of 1.8 Å (O92, which was bonded to two Zn, one Ga and one In)", "HSE06": 0.22, "HISS": 0.26, "r²SCAN": 0.23}, {"member": "at a depth of 2.7 Å (O84, which was bonded to three Zn and one Ga)", "HSE06": 0.08, "HISS": 0.05, "r²SCAN": 0.05}, {"member": "at a depth of 4.0 Å (O95, which was bonded to three Zn and one In)", "note": "In HSE06 an atom over 5 Å away moves by over 0.4 Å between the ends, so the energies may include a change in the stack itself. The two paths differ in whether Zn24–O78, Zn64–O97, Zn25–O87, Zn24–O68 and Zn59–O122 change, so some of the functionals' spread may come from that.", "HSE06": -0.35, "HISS": -0.3, "r²SCAN": -0.33}, {"member": "at a depth of 6.7 Å (O86, which was bonded to two Ga and one Zn)", "note": "In HSE06 and r²SCAN the start lies under 0.03 eV below the top, and so is hardly a minimum. The two paths differ in whether Zn49–O86 changes, so some of the functionals' spread may come from that.", "HSE06": -0.21, "HISS": -0.21, "r²SCAN": -0.21}], "agreement": {"margin": 0.05, "all methods": {"on_each_member's_sign": {"agree": 3, "disagree": 0, "too_close_to_tell": 2}, "on_each_pair's_order": {"agree": 10, "disagree": 0}}, "HISS against HSE06": {"on_each_member's_sign": {"agree": 4, "disagree": 0, "too_close_to_tell": 1}, "on_each_pair's_order": {"agree": 10, "disagree": 0}, "mean_difference": 0.012, "mean_absolute_difference_as_percent_of_the_mean_size": 13.0, "mean_absolute_difference_in_changes_between_members_as_percent_of_their_mean_size": 14.0}, "r²SCAN against HSE06": {"on_each_member's_sign": {"agree": 3, "disagree": 0, "too_close_to_tell": 2}, "on_each_pair's_order": {"agree": 10, "disagree": 0}, "mean_difference": 0.002, "mean_absolute_difference_as_percent_of_the_mean_size": 7.6, "mean_absolute_difference_in_changes_between_members_as_percent_of_their_mean_size": 7.7}}}]}